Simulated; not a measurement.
{"formula": "CdZn4Se4S", "space_group": "Imm2", "property": "shifts of the vibrations at Γ with pressure", "method": {"name": "harmonic modes at Γ, from force constants by perturbation theory in r²SCAN, in cells with 2% less and more volume, with the shape and atoms relaxed", "program": "The DFT code, with our own scripts for the modes and their slopes", "known_error": "In our tests on 14 insulators without moments, half of 62 measured slopes, all under 10 cm⁻¹ per GPa, were met within 0.4, and nine in ten within 1.1."}, "notes": ["A Grüneisen parameter is −d ln ν/d ln V, and a slope is that times the frequency over the bulk modulus, both at zero pressure and 0 K.", "Under 50 cm⁻¹ neither a Grüneisen parameter nor a slope counts as a value, since a small error in the forces can change them much.", "In our tests, two codes' Grüneisen parameters differed by up to 0.15 for lines above 170 cm⁻¹, and mostly by up to 0.4 for those from 90 to 150, and none under 90 was compared. For a line near 90 cm⁻¹ that pressure softens fast, they were −5.9 and −4.4.", "Polar modes are taken at their transverse frequencies.", "The remaining notes are on the crystal's structure and ground state.", "The gap in r²SCAN is typically 20 to 30% too narrow, by our tests."], "structure": {"cell": {"a": 4.03, "b": 20.11, "c": 5.722}, "sites": [["Cd", "2a", 0, 0, 0], ["Zn", "4d", 0, 0.203, 0.0213], ["Zn", "4d", 0, 0.4007, 0.0198], ["Se", "4d", 0, 0.105, 0.2758], ["Se", "4d", 0, 0.3016, 0.2743], ["S", "2b", 0, 0.5, 0.2309]], "relaxed_in": "r²SCAN", "starting_structure": "a calculated one from the Materials Project"}, "values": {"highest_mode_slope_cm-1_per_GPa": 8.1, "highest_mode_gruneisen_parameter": 1.67, "least_gruneisen_parameter_of_modes_from_50_cm-1": -1.2, "modes": [{"frequency_cm-1": 49, "symmetry": "B1", "allowed_in": "Raman and infrared", "gruneisen_parameter": null, "slope_cm-1_per_GPa": null, "kinetic_energy_and_motion": "Cd 55%, Zn 18%, Se 18%"}, {"frequency_cm-1": 51, "symmetry": "A2", "allowed_in": "Raman", "gruneisen_parameter": -1.0, "slope_cm-1_per_GPa": -0.8, "kinetic_energy_and_motion": "Se 51%, Zn 49%"}, {"frequency_cm-1": 65, "symmetry": "B1", "allowed_in": "Raman and infrared", "gruneisen_parameter": -1.2, "slope_cm-1_per_GPa": -1.2, "kinetic_energy_and_motion": "Zn 48%, Se 36%"}, {"frequency_cm-1": 72, "symmetry": "A2", "allowed_in": "Raman", "gruneisen_parameter": -1.0, "slope_cm-1_per_GPa": -1.1, "kinetic_energy_and_motion": "Zn 62%, Se 38%"}, {"frequency_cm-1": 72, "symmetry": "B2", "allowed_in": "Raman and infrared", "gruneisen_parameter": -0.1, "slope_cm-1_per_GPa": -0.1, "kinetic_energy_and_motion": "Zn 39%, Se 32%, Cd 27%"}, {"frequency_cm-1": 72, "symmetry": "A1", "allowed_in": "Raman and infrared", "gruneisen_parameter": 0.2, "slope_cm-1_per_GPa": 0.2, "kinetic_energy_and_motion": "Cd 41%, Zn 30%, Se 24%"}, {"frequency_cm-1": 82, "symmetry": "B2", "allowed_in": "Raman and infrared", "gruneisen_parameter": -0.1, "slope_cm-1_per_GPa": -0.1, "kinetic_energy_and_motion": "Zn 51%, Se 27%, Cd 21%"}, {"frequency_cm-1": 88, "symmetry": "A1", "allowed_in": "Raman and infrared", "gruneisen_parameter": -0.3, "slope_cm-1_per_GPa": -0.4, "kinetic_energy_and_motion": "Zn 65%, Se 34%"}, {"frequency_cm-1": 126, "symmetry": "A1", "allowed_in": "Raman and infrared", "gruneisen_parameter": 1.1, "slope_cm-1_per_GPa": 2.2, "kinetic_energy_and_motion": "Zn 51%, Se 46%"}, {"frequency_cm-1": 127, "symmetry": "B2", "allowed_in": "Raman and infrared", "gruneisen_parameter": 1.0, "slope_cm-1_per_GPa": 2.0, "kinetic_energy_and_motion": "Zn 61%, Se 23%"}, {"frequency_cm-1": 173, "symmetry": "A1", "allowed_in": "Raman and infrared", "gruneisen_parameter": 1.23, "slope_cm-1_per_GPa": 3.3, "kinetic_energy_and_motion": "Zn 53%, Cd 34%"}, {"frequency_cm-1": 177, "symmetry": "B2", "allowed_in": "Raman and infrared", "gruneisen_parameter": 1.26, "slope_cm-1_per_GPa": 3.5, "kinetic_energy_and_motion": "Se 45%, Zn 37%, Cd 18%"}, {"frequency_cm-1": 188, "symmetry": "A1", "allowed_in": "Raman and infrared", "gruneisen_parameter": 1.45, "slope_cm-1_per_GPa": 4.2, "kinetic_energy_and_motion": "Se 72%, Zn 24%"}, {"frequency_cm-1": 191, "symmetry": "B2", "allowed_in": "Raman and infrared", "gruneisen_parameter": 1.49, "slope_cm-1_per_GPa": 4.4, "kinetic_energy_and_motion": "Zn 63%, Se 35%; stretches Zn–Se"}, {"frequency_cm-1": 195, "symmetry": "B2", "allowed_in": "Raman and infrared", "gruneisen_parameter": 1.43, "slope_cm-1_per_GPa": 4.3, "kinetic_energy_and_motion": "Se 85%"}, {"frequency_cm-1": 200, "symmetry": "B1", "allowed_in": "Raman and infrared", "gruneisen_parameter": 1.97, "slope_cm-1_per_GPa": 6.1, "kinetic_energy_and_motion": "Zn 51%, Se 49%; stretches Zn–Se"}, {"frequency_cm-1": 201, "symmetry": "A1", "allowed_in": "Raman and infrared", "gruneisen_parameter": 1.86, "slope_cm-1_per_GPa": 5.8, "kinetic_energy_and_motion": "Se 50%, Zn 50%; stretches Zn–Se"}, {"frequency_cm-1": 201, "symmetry": "A2", "allowed_in": "Raman", "gruneisen_parameter": 2.06, "slope_cm-1_per_GPa": 6.4, "kinetic_energy_and_motion": "Se 52%, Zn 48%; stretches Zn–Se"}, {"frequency_cm-1": 204, "symmetry": "B1", "allowed_in": "Raman and infrared", "gruneisen_parameter": 1.97, "slope_cm-1_per_GPa": 6.2, "kinetic_energy_and_motion": "Se 53%, Zn 46%; stretches Zn–Se"}, {"frequency_cm-1": 205, "symmetry": "B2", "allowed_in": "Raman and infrared", "gruneisen_parameter": 1.75, "slope_cm-1_per_GPa": 5.6, "kinetic_energy_and_motion": "Se 51%, Zn 49%; stretches Zn–Se"}, {"frequency_cm-1": 206, "symmetry": "A2", "allowed_in": "Raman", "gruneisen_parameter": 2.09, "slope_cm-1_per_GPa": 6.7, "kinetic_energy_and_motion": "Se 59%, Zn 41%; stretches Zn–Se"}, {"frequency_cm-1": 215, "symmetry": "A1", "allowed_in": "Raman and infrared", "gruneisen_parameter": 1.92, "slope_cm-1_per_GPa": 6.4, "kinetic_energy_and_motion": "Se 63%, Zn 37%; stretches Zn–Se"}, {"frequency_cm-1": 221, "symmetry": "B2", "allowed_in": "Raman and infrared", "gruneisen_parameter": 1.65, "slope_cm-1_per_GPa": 5.7, "kinetic_energy_and_motion": "Se 57%, Zn 40%; stretches Zn–Se"}, {"frequency_cm-1": 225, "symmetry": "A1", "allowed_in": "Raman and infrared", "gruneisen_parameter": 1.24, "slope_cm-1_per_GPa": 4.3, "kinetic_energy_and_motion": "Se 52%, Zn 45%; stretches Zn–Se"}, {"frequency_cm-1": 257, "symmetry": "B1", "allowed_in": "Raman and infrared", "gruneisen_parameter": 1.43, "slope_cm-1_per_GPa": 5.7, "kinetic_energy_and_motion": "S 84%"}, {"frequency_cm-1": 284, "symmetry": "A1", "allowed_in": "Raman and infrared", "gruneisen_parameter": 1.5, "slope_cm-1_per_GPa": 6.6, "kinetic_energy_and_motion": "S 85%; stretches Zn–S"}, {"frequency_cm-1": 313, "symmetry": "B2", "allowed_in": "Raman and infrared", "gruneisen_parameter": 1.67, "slope_cm-1_per_GPa": 8.1, "kinetic_energy_and_motion": "S 81%, Zn 17%; stretches Zn–S"}], "bulk_modulus_GPa": 64, "percent_change_of_axes_for_1_percent_of_volume": {"a": 0.35, "b": 0.34, "c": 0.32}}, "ground_state": {"method": "r²SCAN", "program": "dft", "energy_above_hull_meV_per_atom": 13, "magnetic_order": "none"}, "notes_on_the_results": {"notes": ["A separate calculation of its harmonic spectrum, by frozen waves, found no imaginary mode at its own wavevectors."]}, "run_times": {"this_property": ["r²SCAN relaxation in a fixed cell, 4 runs (10 atoms, 160 k-points): from 12 s (3 steps) to 16 s (1 step) on 16 vCPUs (AMD EPYC), summing to 55 s.", "r²SCAN relaxation in a fixed cell, 2 runs (10 atoms, 160 k-points): 50 s (4 steps) and 65 s (3 steps) on 4 vCPUs.", "r²SCAN DFPT Γ-point phonons with their ground state, 3 runs (10 atoms, 60 k-points): 26 s each on 16 vCPUs (AMD EPYC), summing to 78 s.", "Together these used 43 vCPU-minutes."]}}